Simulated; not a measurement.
{"fragment": "Al(CH3CH(CH2)CH3)Cl", "formula": "AlC4H9Cl", "abbreviations": {"CH3CH(CH2)CH3": "isobutyl, C4H9"}, "face": "NiAl(110)", "about": "Part of a network of reactions for the thermal atomic layer deposition of NiAl on itself. The slab was cut from the crystal at rev-vdW-DF2's lattice (a = 2.881 Å), and is 6.2 Å thick, with its lowest 50% of atoms held and Al and Ni outermost. In rev-vdW-DF2 it had the lowest surface energy of 8 endings of 5 low-index faces that aren't polar, each in its smallest cell, at chemical potentials midway between those of the film's equilibria with its two neighbouring solids. In rev-vdW-DF2's tests of this slab with Cl, CO and an adatom, a finer k-mesh than the energies' moved an energy of adsorption by up to 0.02 eV (1.2%), a wider cell (where the site was the same) by 0.01 eV (1.1%), and more held layers by 0.04 eV (2.9%), where the percentages are of those energies' mean size.", "method": "Plane-wave PAW DFT. rev-vdW-DF2 made the structures and vibrations, from starts that learned potentials proposed, and r²SCAN+rVV10, optB88-vdW and RPBE are single points on those structures. optB88-vdW is close kin to rev-vdW-DF2, so their agreement shows little, and RPBE has no dispersion, so it binds large fragments too weakly. A star marks what is adsorbed. Each fragment is alone in its cell on a clean face, where a film that grows is crowded and rough. Energies are electronic, with no zero-point energy unless they say so. The slab is Al32Ni32, with its lowest 32 atoms held, in a cell of 0.94 nm² by 25 Å, with a dipole correction. Its k-mesh is 2×2 shifted for structures and 3×3 for energies, which are extrapolated from a Gaussian smearing of 0.2 eV. Each energy had a search for lower electronic states. rev-vdW-DF2's also tested for a magnet, and the other methods have spin only where it found one. Free molecules and solids were relaxed in rev-vdW-DF2 too, in cells and meshes of their own, and each method has one cutoff for them and the slab. Atoms count as bonded within 1.22 times the sum of their covalent radii plus 0.1 Å, and hollows of different stacking aren't told apart. Wavenumbers are with the slab held still, so by the reduced mass the stretch of a bond to one of its atoms is too low, by up to about half where that atom is much the lighter.", "search": "The learned potential PET-MAD relaxed 112 starts, which were made by docking it at random sites. It then tried 96 changes to the lowest. Another learned potential relaxed 144 more starts. DFT relaxed 5 of the proposed structures.", "known_errors": ["Against 9 binding energies of H, O and small molecules on Ru, Rh and Ir, derived from measurements, the mean absolute error was 0.33 eV (29% of the mean size) in rev-vdW-DF2, 0.49 (43%) in r²SCAN+rVV10, 0.33 (29%) in optB88-vdW and 0.29 (25%) in RPBE. In rev-vdW-DF2, all of them were too strong. RPBE's error is mostly that of NH₃ and two alkanes, which it binds too weakly or not at all. In rev-vdW-DF2, 7 differences between them of over 0.2 eV (0.61 on average) were 25% off, and 100% had the right sign. So rev-vdW-DF2 missed our pass mark (0.2 eV and 25%, with differences under 50% off and 85% right in sign). Trends between faces are barely tested. No measured case had a halogen, a precursor or a large ligand, or was on Mo or a compound.", "In all 26 whole reactions that were checked against tabulated enthalpies (of metal halides, carbonyls and RuO₄), all four methods put the way from the gaseous precursor to the film too far uphill, by a mean 1.6 to 1.9 eV a molecule (47% to 57% of the mean size). Their spread doesn't show this error, and how it's shared among the steps is unknown.", "A random 75 early fragments were searched again, about three times as hard and from another seed. In rev-vdW-DF2 that found a state over 0.1 eV lower (3% of a mean formation energy) in 6 of them, by at most 0.8 eV. The larger ones among them had had about 50 to 65 starts on PET-MAD, where later ones have 112."], "formation_energy_eV": {"reaction": "Al(solid) + 4 CH4(g) + HCl(g) → Al(CH3CH(CH2)CH3)Cl* + 4 H2(g)", "rev-vdW-DF2": 0.02, "r²SCAN+rVV10": 0.16, "optB88-vdW": -0.2, "RPBE": 1.5, "range": "1.70 eV, 362% of their mean size (0.36 eV without RPBE)", "signs": "differ"}, "in_rev-vdW-DF2": {"bonded": "Al to 2 Al and 2 Ni; Cl to 1 Al", "bonds_to_the_slab_Å": {"Al1–Ni(s)": [2.46, 2.48], "Al1–Al(s)": [2.85, 2.89], "Cl15–Al(s)": [2.55]}, "own_bonds_Å": {"Al1–C2": 1.98, "C2–C5": 1.54, "C5–C7": 1.53, "C5–C11": 1.53, "Al1–Cl15": 2.27}, "bader_charge_e": 0.29, "bader_charges_e": {"Al1": 1.85, "C2": -0.68, "C5": 0.07, "C7": 0.01, "C11": 0.03, "Cl15": -0.85}, "work_function_eV": {"clean": 4.89, "with_it": 4.73}, "d_band_centre_of_the_bonded_atoms_when_clean_eV": -1.53, "largest_move_of_a_slab_atom_Å": 0.13, "wavenumbers_cm-1": "24 46 53 63 73 78 123 135 185 190 240 270 335 358 380 421 614 645 804 892 934 938 992 1041 1134 1156 1178 1293 1308 1345 1363 1384 1429 1435 1446 1451 2782 2894 2903 2927 2943 2965 2988 2994 2997", "poses_and_their_eV_above_it_on_the_structures_mesh": [["Al to 2 Al and 2 Ni; Cl to 1 Al", 0.0], ["Al to 2 Al and 2 Ni; Cl to 1 Al", 0.06]], "structure_Å": "Al1 0.00 0.00 1.93; C2 0.92 -0.80 3.48; H3 0.58 -0.29 4.40; H4 0.53 -1.84 3.54; C5 2.46 -0.83 3.43; H6 2.78 -1.14 2.41; C7 3.04 0.56 3.70; H8 4.14 0.56 3.59; H9 2.79 0.89 4.72; H10 2.63 1.31 3.00; C11 3.04 -1.87 4.39; H12 2.77 -1.63 5.44; H13 2.67 -2.88 4.16; H14 4.14 -1.89 4.33; Cl15 -1.78 1.21 2.65; Al(s) -1.79 1.24 0.10; Al(s) 1.68 -1.21 -0.09; Ni(s) 0.75 1.12 -0.13; Ni(s) -0.82 -1.11 -0.14"}, "run_times": ["a search for a fragment's poses with the learned potential PET-MAD (79 atoms): 780 s on 16 vCPUs (AMD EPYC).", "relaxations with a learned potential, and not DFT (79 atoms): 38 s on one shared H100.", "rev-vdW-DF2 relaxation of a slab, 6 runs (64 to 79 atoms): 23 to 619 s each on 16 vCPUs (AMD EPYC, Intel Xeon).", "rev-vdW-DF2 single point on a slab, with a search for lower electronic states, 3 runs (64 to 79 atoms): 12 to 254 s each on 16 vCPUs (AMD EPYC, Intel Xeon).", "r²SCAN+rVV10 single point on a slab, with a search for lower electronic states, 2 runs (64 to 79 atoms): 68 to 162 s each on 16 vCPUs (AMD EPYC).", "optB88-vdW single point on a slab, with a search for lower electronic states, 2 runs (64 to 79 atoms): 25 to 53 s each on 16 vCPUs (AMD EPYC).", "RPBE single point on a slab, with a search for lower electronic states, 2 runs (64 to 79 atoms): 17 to 24 s each on 16 vCPUs (AMD EPYC).", "rev-vdW-DF2 force constants of an adsorbate by finite differences in the DFT code, 3 runs (79 atoms): 245 to 676 s each on 16 vCPUs (AMD EPYC, Intel Xeon)."]}